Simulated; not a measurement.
{"formula": "Mg3IrAl3Ge2", "space_group": "P-62m", "property": "electric field gradients and quadrupole couplings", "method": {"name": "r²SCAN", "program": "dft", "known_error": "These runs use's own PAW data, which differ from the ground state's."}, "notes": ["The gradients are for atoms at rest. Vzz is the tensor's principal value of largest size. A coupling is the size of eQVzz/h, for the isotope's tabulated quadrupole moment Q (Stone, IAEA, INDC(NDS)-0833, 2021).", "Spin–orbit coupling is left out, which can move the gradients at and beside Ir. In our tests it moved some heavy elements' by next to nothing, and Bi's in Bi₂Se₃ by over half."], "caution": "Some of these results are doubtful; see the notes after them.", "values": {"sites": {"Mg": {"Vzz_1e21_V_per_m2": -1.1, "asymmetry": 0.14, "isotope": "25Mg", "quadrupole_coupling_size_MHz": 5.28, "highest_NQR_line_MHz": 1.58}, "Ir": {"Vzz_1e21_V_per_m2": 9.36, "asymmetry": 0.0, "Vzz_axis": "along c", "isotope": "191Ir", "quadrupole_coupling_size_MHz": 185, "highest_NQR_line_MHz": 92.3}, "Al": {"Vzz_1e21_V_per_m2": 1.67, "asymmetry": 0.74, "isotope": "27Al", "quadrupole_coupling_size_MHz": 5.92, "highest_NQR_line_MHz": 1.64}, "Ge": {"Vzz_1e21_V_per_m2": null}}}, "structure": {"cell": {"a": 6.751, "c": 3.968}, "sites": [["Mg", "3f", 0.4004, 0, 0], ["Ir", "1a", 0, 0, 0], ["Al", "3g", 0.7595, 0, 0.5], ["Ge", "2d", "1/3", "2/3", 0.5]], "relaxed_in": "r²SCAN", "starting_structure": "a calculated one from the Alexandria database"}, "ground_state": {"method": "r²SCAN", "program": "dft", "energy_above_hull_meV_per_atom": 70, "magnetic_order": "none"}, "notes_on_the_results": {"notes": ["In 10²¹ V/m², Vzz comes out as +0.31 (asymmetry 0.00) at Ge. That isn't given as a value, since it changes much with the k-points.", "At Ir, a coarser mesh of k-points changes the gradient by 8%.", "By Löwdin's projections in the DFT code, Ir's d orbitals hold 8.43 electrons, and dxy + dx²−y² − (dxz + dyz)/2 − dz² is +0.14, with z along the axis of Vzz. These counts move charge from anions to cations, so they compare only between sites with like neighbours, and to about 0.03 electron. A positive imbalance makes Vzz more positive, but uneven p orbitals, which aren't counted, often outweigh it.", "The gradient at Ir is less sure than the known error says.", "At Mg and Al, a coarser mesh of k-points may change the gradient by up to a quarter, or by 0.04 × 10²¹ V/m² where it is small."]}, "run_times": {"this_property": ["r²SCAN single point with electric field gradients (9 atoms, 3,024 k-points): 77 s on 4 vCPUs (Intel Xeon).", "r²SCAN single point with electric field gradients on a coarser k-mesh as a check (9 atoms, 1,600 k-points): 37 s on 4 vCPUs (Intel Xeon).", "r²SCAN single point (9 atoms, 832 k-points): 25 s on 4 vCPUs (AMD EPYC).", "Together these used 9.3 vCPU-minutes."]}}